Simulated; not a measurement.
{"material": "amorphous Zr₃₉Te₆₁ oxide", "nominal_atomic_percent": {"O": 66.67, "Te": 20.33, "Zr": 13.0}, "how_its_cells_were_made": "The learned potential PET-MAD-S 1.6 cooled 6 melts of about 100 atoms (starting temperature 3200 to 3900 K) at 71 to 85 K/ps, with its pressure corrected to DFT's, to 45% of their starting temperature, and then to 300 K in a few ps. VASP, in r²SCAN+rVV10 without spin, then relaxed each glass's atoms and volume at 0 K. Springs kept the hot anions from pairing. So fast a quench leaves more disorder than a real glass has, and the composition may really crystallise or unmix.", "cell": "Number 1 of 6. One cell's values scatter about the glass's.", "atoms_in_the_cell": {"O": 66, "Te": 20, "Zr": 13}, "structure": {"method": "A learned potential's quench, last relaxed in r²SCAN+rVV10 by our DFT code.", "cubic_cell_side_angstrom": 11.421, "positions_angstrom": {"O": [[2.6, 1.35, 4.42], [4.21, 0.36, 8.04], [9.82, 2.87, 2.36], [10.72, 6.51, 8.31], [10.85, 11.26, 9.91], [8.06, 8.65, 6.56], [6.58, 11.26, 6.4], [5.76, 11.18, 10.11], [0.12, 2.55, 4.52], [2.7, 8.0, 1.23], [7.77, 4.72, 1.75], [0.74, 1.13, 2.19], [4.98, 1.91, 5.9], [7.13, 2.02, 1.69], [2.04, 1.9, 10.22], [10.52, 0.76, 7.27], [5.03, 1.99, 3.22], [10.18, 5.6, 10.7], [2.86, 10.76, 6.26], [1.84, 5.51, 7.72], [8.12, 2.44, 6.47], [4.1, 5.91, 6.36], [10.6, 9.37, 7.52], [11.11, 2.37, 11.17], [5.96, 6.06, 11.19], [0.9, 5.13, 4.66], [2.6, 3.43, 5.78], [5.36, 9.04, 8.15], [3.03, 7.28, 3.7], [7.44, 7.5, 9.28], [10.08, 7.15, 5.66], [6.39, 4.49, 7.07], [9.52, 0.56, 1.57], [0.69, 8.31, 3.47], [5.46, 6.04, 2.34], [4.68, 3.8, 0.9], [8.38, 9.85, 9.3], [2.81, 10.14, 3.37], [1.79, 4.41, 11.0], [0.02, 7.49, 0.93], [4.87, 11.18, 4.47], [6.59, 3.84, 4.55], [3.87, 3.02, 7.84], [6.53, 8.45, 2.76], [7.77, 4.55, 9.68], [6.54, 2.12, 8.75], [0.19, 3.73, 8.92], [1.5, 7.57, 6.28], [8.84, 6.92, 2.42], [10.25, 8.3, 10.08], [7.24, 8.62, 0.25], [9.38, 2.47, 8.94], [1.85, 8.77, 10.04], [8.31, 0.54, 10.79], [8.31, 5.93, 7.64], [4.55, 8.62, 10.84], [9.32, 4.76, 4.19], [4.24, 4.73, 4.05], [10.1, 4.45, 6.77], [0.4, 10.46, 5.28], [7.4, 10.82, 3.84], [1.52, 1.86, 7.8], [3.85, 8.49, 5.95], [4.01, 4.81, 9.72], [7.39, 6.44, 5.07], [5.14, 10.76, 1.84]], "Te": [[6.4, 0.95, 4.82], [3.05, 7.13, 7.34], [1.4, 2.72, 0.41], [4.97, 1.34, 9.48], [6.91, 10.23, 2.1], [10.63, 1.27, 3.18], [10.24, 10.63, 6.23], [3.64, 0.43, 3.0], [8.71, 2.05, 0.65], [9.54, 5.1, 2.39], [0.1, 6.95, 10.47], [1.72, 3.46, 4.1], [2.94, 9.41, 11.35], [9.48, 10.37, 10.81], [1.4, 7.08, 2.31], [8.5, 7.91, 4.88], [4.18, 5.42, 0.08], [4.74, 6.59, 4.08], [6.65, 5.73, 8.76], [8.16, 1.34, 7.97]], "Zr": [[4.82, 10.19, 6.7], [4.82, 3.91, 5.97], [9.74, 4.64, 8.9], [5.99, 3.6, 2.54], [2.29, 3.84, 8.86], [7.06, 6.99, 1.37], [0.07, 5.86, 6.36], [9.19, 7.98, 8.19], [2.05, 9.25, 4.93], [6.31, 9.21, 9.9], [2.96, 1.4, 6.52], [8.14, 4.54, 5.85], [11.4, 1.64, 9.06]]}}, "density": {"method": "The volume that VASP's r²SCAN+rVV10 gave after the learned potential's quench.", "known_error": "It was 4% from the measured density (root mean square) in 45 oxide glasses and dense films.", "g_per_cm3": 5.34}, "thermal_conductivity": {"method": "Calculated by the harmonic theory of Allen and Feldman, in r²SCAN+rVV10 without spin, by our plane-wave PAW DFT code. That relaxed the cell's atoms again at its volume, to 0.003 eV/Å, and found its force constants by perturbation theory, at 500 eV and Γ. They were interpolated to 4×4×4 wavevectors, with the long-ranged forces of the Born charges. A mode's diffusivity sums its couplings to the others by the heat flux, and we gave that sum's delta function a Gaussian's standard deviation of 1 meV, which is four spacings of the lower half of the modes. The modes have Bose–Einstein statistics, and the structure is frozen at every temperature. Anharmonicity, the long free paths of sound waves, any electrons' heat and a film's interfaces are left out.", "known_error": "It usually reads low, and it failed its check on films. For about 55 bulk oxide glasses at room temperature, it gave a median 0.8 of the measured value, and 0.65 to 1.1 for eight in ten. About a quarter of those were measured as diffusivities, which we multiplied by our own heat capacities. For 19 oxide and nitride films the median was 0.8 too, but that range was 0.5 to 1.6, and it predicted the changes between one laboratory's films no better than assuming none. In–Zn and In–Ga–Zn oxides read 0.45 to 0.75, and no oxide of Hf or Zr could be checked. Other temperatures are nearly unchecked, and the cold values can be much lower still, as Si₃N₄'s was at 100 K.", "at_300_k_w_per_m_k": 0.596, "along_x_y_and_z_at_300_k_w_per_m_k": [0.583, 0.639, 0.566], "by_temperature_w_per_m_k": {"100 K": 0.312, "150 K": 0.419, "200 K": 0.497, "250 K": 0.554, "300 K": 0.596, "400 K": 0.648, "500 K": 0.678, "600 K": 0.696}}, "dielectric_response": {"method": "Perturbation theory in r²SCAN+rVV10 by our DFT code, on a shifted 2×2×2 mesh, with the ions' part from the harmonic modes at Γ. One soft mode can dominate that part in a cell.", "known_error": "These weren't themselves checked against measurements. In 356 oxide cells both constants were a median 2% above those of a method in VASP, whose static constant erred by about 25% against measured oxides. That one was 1.6 to 1.8 times too high for five of nine films with much La or Zr, and only 0.4 to 0.6 of the four highest measured constants, those of Nb₂O₅, SrTa₂O₆, LaLuO₃ and a bismuth borate.", "electronic_dielectric_constant": 4.42, "static_dielectric_constant": 17.3, "mean_born_charges_e": {"O": -2.29, "Te": 4.1, "Zr": 5.34}}, "run_times": ["r²SCAN+rVV10 relaxation, perturbation theory with a field and Allen–Feldman sums in our DFT code (99 atoms): 448 s on 16 vCPUs (AMD EPYC)."]}